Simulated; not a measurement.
{"formula": "Y2MnIr4Si3", "space_group": "P-4m2", "property": "magnetocrystalline anisotropy and orbital moments", "method": {"name": "r²SCAN with spin–orbit coupling, in the projected form, by second variation, summed by tetrahedra", "program": "dft", "known_error": "On 20 ferromagnetic metals in our tests, given their measured structures and orders, it had the measured easy direction for 16 and the anisotropy constant within a factor of two for 10, but another order can reverse its sign. r²SCAN has no unique form for spins that can tilt. On 60 random magnets with small cells, in the DFT code but with smearing, older PAW data and coarser k-meshes, the spin–orbit part in its multicollinear form, which we trust less, differed from the projected form's by a median of 21%, and had the other sign for 6. In the projected form, second variation came within 10% of self-consistent runs for 56 of the 58 of those that had both."}, "notes": ["In the calculated order, spins are opposed in all of the Mn–Mn pairs at 4.09 Å and in none at 5.79 Å. The real crystal's pattern can be another.", "The anisotropy is for 0 K, and includes the dipolar energy. We haven't tested the orbital moments against measurements.", "The remaining notes are on the crystal's structure and ground state.", "r²SCAN can give a metal moments that are too large, or that the real one lacks, and can choose the wrong order."], "caution": "Some of these results are doubtful; see the notes after them.", "structure": {"cell": {"a": 4.091, "c": 10.019}, "sites": [["Y", "2g", 0, 0.5, 0.2529], ["Mn", "1a", 0, 0, 0], ["Ir", "1c", 0.5, 0.5, 0.5], ["Ir", "1d", 0, 0, 0.5], ["Ir", "2g", 0, 0.5, 0.8645], ["Si", "1b", 0.5, 0.5, 0], ["Si", "2g", 0, 0.5, 0.6285]], "relaxed_in": "r²SCAN", "starting_structure": "a calculated one from the Alexandria database"}, "values": {"anisotropy_constant_MJ_per_m3": 0.54, "anisotropy_energy_meV_per_magnetic_atom": 0.57, "easy_axis": "c", "direction_is_clear_of_the_k_point_error": true, "orbital_moments_μB": {"spins along c": {"Mn": 0.011}, "spins along [110]": {"Mn": 0.014}}}, "ground_state": {"method": "r²SCAN", "program": "dft", "energy_above_hull_meV_per_atom": 0, "magnetic_order": "antiferromagnetic"}, "notes_on_the_results": {"notes": ["Spin–orbit coupling is added to the collinear state by second variation. In r²SCAN the spin moments within atomic spheres are Mn ±3.37 μB.", "The easy axis is c. Spins at right angles to it, along [110], cost 0.57 meV per magnetic atom more, so K = 0.54 MJ/m³, to within about 0.11 from the k-points and how they are summed. Within the plane, [110] is easier than a by 0.22 meV per magnetic atom.", "In meV per magnetic atom, the energy along [110] less that along c is made of +0.337 from spin–orbit coupling in second variation with smearing, +0.226 from removing the smearing and +0.007 from the dipolar fields between the atoms (without a sample's shape). Half the change in each element's spin–orbit energy is Y −0.037, Mn +0.110, Ir +2.124, Si −0.029. That splits what two elements cause together equally between them, and would add up to the first part if second order were exact. Here the shares add up to +2.168, which is far from it, so they are at best a rough guide to which element causes the anisotropy.", "Orbital moments are means over a site's atoms, projected on orthogonalised (Löwdin) atomic orbitals, in second variation, and positive where parallel to the atom's spin.", "The elements' parts add up to far more than the first part, as second order isn't enough, so second variation may be far off a self-consistent result.", "The dipolar part is summed over the spin density of the run without spin–orbit coupling. It leaves out each atom's field on itself, taking an atom to be all the points that lie nearest to it. With touching spheres as the atoms, it would be +0.00 meV per magnetic atom, in place of +0.01.", "In its projected form, r²SCAN sees the spin density only along the direction that is being tested, so a tilt of the spins away from that direction has no exchange field.", "By the DFT code's own check, second variation's spin–orbit part may be off even in sign, through terms of higher order in the coupling or too coarse a k-mesh.", "The finest k-mesh has 3,969 points. The directions' energies are summed on it by tetrahedra, which have no smearing but converge more slowly with the k-mesh. The density, the spin and orbital moments and the elements' shares have a Gaussian smearing of 0.1 eV. The PAW data and the cutoff, of 627 eV, are the defaults of the DFT code."]}, "run_times": {"this_property": ["r²SCAN single point (20 atoms, 147 k-points, spin-polarised): 97 s on 8 vCPUs (Intel Xeon).", "NumPy and SciPy, dipolar sum over the spin density: 22 s on 8 vCPUs (Intel Xeon).", "r²SCAN single point with force-theorem magnetic anisotropy, continued from the converged state, 2 runs (20 atoms, 147 k-points, spin-polarised): 16 min (1,176-point k-mesh for the non-self-consistent bands) and 30 min (3,969-point k-mesh for the non-self-consistent bands) on 8 vCPUs (Intel Xeon).", "Together these used 6.4 vCPU-hours."]}}